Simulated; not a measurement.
{"formula": "Na2CuScF7", "space_group": "Pnma", "property": "orbital make-up of the electronic states", "method": {"name": "r²SCAN+U (U = 3 eV on Cu), with Löwdin's projections of the states", "program": "our DFT code", "known_error": "In our tests on eleven compounds of Cr to Ni, VASP's U, which acts on other orbitals than our DFT code's, gave the d states 1 to 9 points more of the valence edge, in one made the lowest empty state another band's, and moved the d states' centre up by up to 0.4 eV and the anion's p down by up to 0.6 in the five where those were compared, while another choice of orbitals often changes a share by 10 to 60% of itself."}, "notes": ["Our DFT code projects the states on free atoms' orbitals, made orthogonal by Löwdin's method, and our own script averages over energy, so counts and shares are approximate.", "A shell's centre is the mean energy of the middle 80% of its filled states, over all its element's atoms, and its marks are the means around their 10% and 90% points. Its count includes its share of the bonds, so a formally empty shell has one too.", "What a shell has below the lowest energy that is counted, as in the 2s bands of N, O and F, is left out, so its count can be short.", "Energies are from the valence-band top, and states are counted down to −12 eV. A shell may have gaps between its marks, so its centre is a mean and needn't be a level. Weight in a distant band can pull a mark far out, and the centre too.", "The U lowers the filled states of the shell that it acts on and raises the empty ones, so these figures depend on its size.", "The shares of the highest filled and the lowest empty state are means over any states that are degenerate with them. Those within 0.3 eV can differ, since a flatter band nearby can outweigh that state.", "The rest of the states lies in shells that aren't named, such as most elements' outer s, or in no orbital, as between the atoms. Most metals' empty p shells aren't projected on, so their neighbours' counts and shares take in part of that weight.", "The d shell of Sc is wide enough to take in part of the neighbours' states, so its weight in the filled states can be too high.", "The remaining notes are on the crystal's structure and ground state.", "In our tests on five chlorides and bromides, the gap in r²SCAN with a U was up to 1.5 eV too narrow. We have tested no fluoride, whose gap may be several eV too narrow.", "r²SCAN+U can choose the wrong magnetic order, or give one to a crystal that really has none."], "caution": "The crystal's structure or ground state is in some doubt; see the notes after the results.", "values": {"filled_shells": {"Cu 3d": {"electrons_per_atom": 9.1, "centre_eV": -2.9, "lower_mark_eV": -5.3, "upper_mark_eV": -0.8}, "Sc 3d": {"electrons_per_atom": 1.0, "centre_eV": -3.37, "lower_mark_eV": -4.7, "upper_mark_eV": -2.2}, "F 2p": {"electrons_per_atom": 5.7, "centre_eV": -2.77, "lower_mark_eV": -4.6, "upper_mark_eV": -1.6}}, "shares_within_0.3_eV_of_the_valence_band_top_percent": {"Cu 3d": 53, "F 2p": 44, "Sc 3d": 1, "the rest": 2}, "shares_within_0.3_eV_of_the_conduction_band_bottom_percent": {"Cu 3d": 79, "F 2p": 16, "Sc 3d": 1, "the rest": 4}, "shares_of_the_highest_filled_state_percent": {"Cu 3d": 51, "F 2p": 47, "the rest": 1}, "shares_of_the_lowest_empty_state_percent": {"Cu 3d": 80, "F 2p": 16, "Sc 3d": 1, "the rest": 3}}, "structure": {"cell": {"a": 10.165, "b": 7.23, "c": 7.484}, "sites": [["Na", "4a", 0, 0, 0], ["Na", "4c", 0.2399, 0.25, 0.2769], ["Cu", "4b", 0, 0, 0.5], ["Sc", "4c", 0.2225, 0.25, 0.7503], ["F", "4c", 0.082, 0.25, 0.5106], ["F", "4c", 0.1431, 0.25, 0.0019], ["F", "4c", 0.3457, 0.25, 0.5421], ["F", "8d", 0.1246, -0.0004, 0.7342], ["F", "8d", 0.1395, 0.5594, 0.3454]], "relaxed_in": "r²SCAN+U (U = 3 eV on Cu)", "starting_structure": "a measured one from the Crystallography Open Database"}, "ground_state": {"method": "r²SCAN+U", "program": "our DFT code", "energy_above_hull_meV_per_atom": 10, "magnetic_order": "antiferromagnetic"}, "notes_on_the_results": {"notes": ["The remaining notes are on the crystal's structure and ground state.", "The crystal's relaxation moved far from the starting structure.", "Its volume ends 6% smaller than in the measured structure from which it began, which is beyond the usual error.", "The electrons with a U may settle in several states, and this is the lowest that a search found in this cell."]}, "run_times": {"this_property": ["Our DFT code, r²SCAN+U single point with density of states (44 atoms, 48 k-points, 384-point k-mesh for the density of states, spin-polarised): 7.6 min on 16 vCPUs (Intel Xeon)."]}}